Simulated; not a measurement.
{"formula": "KLuGeSe3", "space_group": "P2_1/m", "property": "refractive index and optical absorption", "method": {"name": "r²SCAN+rVV10 by independent particles, moved to HSE06's gap, without excitons, local fields, phonons or spin–orbit coupling", "program": "dft", "known_error": "In our tests on 54 crystals with direct gaps over 1.2 eV, it missed the refractive index measured below the gap by 3% on average, while Abbe numbers were about a quarter too high, and absorption near the edge was often only half the measured."}, "notes": ["The onsets share the error of HSE06's gap. In our tests on 150 semiconductors to which it gave 1 to 4 eV, HSE06 missed the measured gap by 0.3 eV on average, and was up to about 1 eV too narrow in ionic ones.", "The remaining notes are on the crystal's structure and ground state.", "The gap in r²SCAN+rVV10 is typically 20 to 30% too narrow, by our tests."], "values": {"refractive_index_at_long_wavelengths": 2.67, "electronic_permittivity": 7.14, "refractive_index_at_589_nm": 3.36, "refractive_index_at_589_nm_by_polarisation": {"at 20° from c": 2.58, "at 39° from a": 2.71, "along b": 4.47}, "birefringence_at_long_wavelengths": 0.544, "birefringence_at_589_nm": 1.895, "abbe_number": null, "onset_of_direct_absorption_at_1_per_μm_eV": 1.67, "onset_above_band_gap_eV": 0.15, "onset_of_direct_absorption_at_10_per_μm_eV": 2.17, "direct_absorption_at_589_nm_per_μm": 3.8, "efficiency_of_an_ideal_solar_cell_0.5_μm_thick_by_direct_absorption_percent": 25.8}, "structure": {"cell": {"a": 8.423, "b": 3.954, "c": 10.712, "beta": 108.95}, "sites": [["K", "2e", 0.2297, 0.25, 0.2766], ["Lu", "2e", 0.6341, 0.25, 0.1564], ["Ge", "2e", 0.1277, 0.25, 0.5558], ["Se", "2e", 0.1125, 0.25, 0.7801], ["Se", "2e", 0.6091, 0.25, 0.8931], ["Se", "2e", 0.6622, 0.25, 0.4271]], "relaxed_in": "r²SCAN+rVV10", "starting_structure": "a calculated one from the Open Quantum Materials Database"}, "ground_state": {"method": "r²SCAN+rVV10", "program": "dft", "energy_above_hull_meV_per_atom": 22, "magnetic_order": "none"}, "notes_on_the_results": {"notes": ["Every transition is moved up by 0.33 eV, which makes the least direct gap 1.61 eV, as in HSE06. The band gap in HSE06 is 1.52 eV, and without phonons nothing is absorbed between the two.", "The transition across r²SCAN+rVV10's least direct gap, at Γ, is weak: its Kane energy 2|p|²/m is 0.44 eV, as a mean over polarisations. The first transition at that point whose mean Kane energy is 1 eV or more lies 0.98 eV higher.", "Some polarisation reaches 1 per μm at 1.61 eV, and at 2.56 eV all of them do, a spread of 0.95 eV. The first polarisation lies nearly perpendicular to the bc plane and the last along c, 85° apart.", "Up to 9 eV, the mean ε₂, smoothed by 0.1 eV, has peaks of 5.6 at 2.5 eV, 10 at 4.1 eV and 7.7 at 6.6 eV.", "Light of 589 nm lies above the direct gap, so the index there is the real part of a complex one, which we haven't tested and which can change fast with the wavelength. The mean index doesn't rise from 656 nm to 486, where it is 3.08 and 2.86, so it has no Abbe number.", "Sunlight (AM1.5G) offers 28.5 mA/cm² above the band gap of 1.52 eV, of which a film 500 nm thick on a mirror, with no reflection at its front, absorbs 23.1 by direct transitions. With only the radiative loss of a perfect absorber with that gap, a film's efficiency would be 25.8%."]}, "run_times": {"this_property": ["HSE06 single point with band energies (12 atoms, 48 k-points, bands at 3 k-points): 44 s on 16 vCPUs (Intel Xeon).", "r²SCAN+rVV10 single point with independent-particle optics (12 atoms, 48 k-points, 167 bands, k·p interpolation between the k-points): 3.6 min on 4 vCPUs (Intel Xeon).", "r²SCAN+rVV10 single point with independent-particle optics (12 atoms, 48 k-points, 1 k-point for the optics, 29 empty bands): 79 s on 4 vCPUs (Intel Xeon).", "Together these used 31 vCPU-minutes."]}}